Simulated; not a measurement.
{"formula": "Mg2GaAl", "space_group": "P2_1/m", "property": "optical response and colour of a metal", "method": {"name": "r²SCAN", "program": "dft", "known_error": "In our tests on 21 metals, its reflectance near 633 nm missed the measured one by 4 percentage points in the median, but by 19 to 28 in copper, TiN and AuAl₂, and in an earlier test by 38 in VN."}, "notes": ["The spectrum is that of independent particles, without local fields or spin–orbit coupling. The free electrons' damping isn't calculated, but taken as 0.1 eV. The transitions between bands are smeared by 0.1 eV, and their lifetimes, which would smooth peaks and dips, are left out.", "A reflectance is a flat surface's at normal incidence, and the colour is that of its mirror reflection in daylight. They and ε are means over polarisations. The film is free-standing and has that mean ε, and the sunlight is AM1.5G. The sphere is far smaller than the wavelength, and a value for a range is a mean over photon energy.", "The lowest plasmon is taken as the first energy at which ε₁ rises through zero with an ε₂ under 2, or under 5 if that zero is sharp. The strongest peak of energy loss can lie far higher. Over 8 eV ε₁ often grazes zero, so the plasmon can be many eV wide, and another zero could have counted. Its energy hasn't been tested against measurement."], "caution": "The crystal's structure or ground state is in some doubt; see the notes after the results.", "structure": {"cell": {"a": 5.35, "b": 4.16, "c": 7.675, "beta": 107.23}, "sites": [["Mg", "2e", 0.1911, 0.25, 0.4213], ["Mg", "2e", 0.7321, 0.25, 0.9314], ["Ga", "2e", 0.1536, 0.25, 0.7922], ["Al", "2e", 0.6236, 0.25, 0.2863]], "relaxed_in": "r²SCAN", "starting_structure": "a calculated one from the Alexandria database"}, "values": {"unscreened_plasma_energy_of_free_electrons_eV": 6.3, "least_unscreened_plasma_energy_over_polarisations_eV": 4.54, "polarisation_of_plasmon_and_onset": "in the direction in which the crystal conducts best", "lowest_plasmon_eV": 13.04, "interband_onset_eV": null, "reflectance_percent": {"450 nm": 75, "550 nm": 70, "633 nm": 65, "650 nm": 65}, "permittivity_at_633_nm": {"ε1": 6.8, "ε2": 45}, "interband_ε2": {"0.5 eV": 18, "0.75 eV": 9.5, "1 eV": 8.0, "1.25 eV": 8.6, "1.5 eV": 13, "2 eV": 44, "3 eV": 15, "5 eV": 2.6}, "colour_CIELAB": {"L*": 87, "a*": -2, "b*": -4, "C*": 5}, "sunlight_absorbed_by_an_opaque_piece_percent": 33, "daylight_through_a_10_nm_film_percent": 8, "width_of_hyperbolic_range_eV": 0.24, "absorption_of_a_small_sphere_in_water_um2_per_um3": {"400 to 700 nm": 8.1, "700 to 1350 nm": 4.8}, "mean_interband_ε2_from_800_to_2500_nm": 10}, "ground_state": {"method": "r²SCAN", "program": "dft", "energy_above_hull_meV_per_atom": 63, "magnetic_order": "none"}, "notes_on_the_results": {"notes": ["The free electrons' plasma energy is 6.30 eV (7.8 at 41° from c, 6.1 along b and 4.5 at 24° from a). The plasmon is given for light polarised in the direction in which the crystal conducts best. With the transitions between bands, the lowest plasmon lies at 13.04 eV, where that polarisation's ε₁ rises through zero and ε₂, with the free electrons' part, is 0.10.", "Up to 8 eV, the mean ε₂ of the transitions between bands has a local peak of 44 at 2.0 eV. For light polarised in the direction in which the crystal conducts best, the ε₂ of the transitions between bands is already over 1 at 0.3 eV, the lowest energy that is looked at, so no onset is given. A clear window, in which it stays under 1 just above the plasmon, is looked for only where the plasmon lies under 5 eV.", "At 633 nm, by axis, ε is −7.4 + 23i at 36° from c, 6.9 + 53i along b and 21 + 59i at 19° from a. Depending on the polarisation, the reflectance runs from 62 to 66%, a contrast of 4 points.", "Between 0.5 and 5 eV, a small sphere of it in water absorbs with its most prominent peak at 1.10 eV, where its cross-section for each volume is 5.5 μm² per μm³ and ε is −6.4 + 13i for the polarisation that absorbs most. By 5 eV that cross-section has risen further, to 82. The sphere's plasmon needs ε₁ near −3.5 and a small ε₂.", "From 1.16 eV to 1.40 eV the crystal is hyperbolic: ε₁ is negative for one polarisation and positive for another, and in both larger in size than ε₂. The loss matters least at 1.30 eV, where ε is −20 + 11i at 40° from c and 16 + 8.5i at 23° from a. Its lower end is set by the positive ε₁, and just beyond it ε is 8.1 + 8.4i at 23° from a. Its upper end is set by the negative ε₁, and just beyond it ε is −12 + 12i at 40° from c.", "The remaining notes are on the crystal's structure and ground state.", "Started from a learned potential's guess instead, DFT relaxes the crystal into another form, with space group Cmcm and 18.71 Å³ per atom, which is 16 meV per atom lower, and which the energy above the hull doesn't count."]}, "run_times": {"this_property": ["r²SCAN single point with independent-particle optics (8 atoms, 378 k-points, 189-point k-mesh for the optics, 86 bands, k·p interpolation between the k-points): 99 s on 4 vCPUs (Intel Xeon)."]}}